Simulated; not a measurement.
{"material": "amorphous Hf₄₇Zr₃₁Ti₂₂ oxide", "family": "amorphous high-κ oxides", "design": {"base": "Hf", "second": "Ti", "second_percent": 22, "third": "Zr", "third_percent": 31, "fourth": null, "fourth_percent": 0, "nitrogen": 0}, "nominal_atomic_percent": {"Hf": 15.67, "O": 66.67, "Ti": 7.33, "Zr": 10.33}, "method": "One cell of this glass, which learned potentials quenched from the melt and DFT then relaxed. One cell's values scatter about the glass's. Springs kept the hot anions from pairing. So fast a quench leaves more disorder than a real glass has, and the composition may really crystallise or unmix. VASP then calculated the cells in r²SCAN+rVV10 at one k-point, without spin. A cell counts as relaxed if no force is over 0.15 eV/Å. A learned potential proposes how the ions follow a strain or a field, and directions in which it slides are pinned. That can leave one cell's modulus a fifth too high. The moduli are Voigt's averages, an upper bound. Neighbours are counted within 1.32 times the cation's usual distance to its three nearest anions, and their means are over the cations. The mean bond length averages each kind of bond's median. The formation energy is from the elements' crystals and molecules, whose runs had their own cutoff and k-meshes, with no correction. The electrons' responses are plain r²SCAN's. The spectrum is of independent electrons on a finer mesh, with the empty bands raised by HSE06's shift. Tauc's line is fitted where α is 30,000 to 200,000 per cm, and no gap is given where it ends well below the cells' lowest transitions. The index is at 633 nm, from ε∞ in a finite field, with that spectrum's dispersion.", "check_against_measurements": {"summary": "Against measurements on dense films and bulk glasses of oxides and oxynitrides, this method's mean error, and its root-mean-square error in a change, were: density 1% low and 5% (45 cases); Young's modulus 18% low and 21% (29 cases); index 1% high and 3% (34 cases); dielectric constant κ 3% low and 37% (76 cases); Tauc gap 13% low and 23% (31 cases, and 1 with no value). Over amorphous materials of all sorts, they were 1% high and 2% for 50 bond lengths, and 1% high and 13% for 53 coordination numbers. No formation energy or thermal conductivity was compared.", "properties": {"density": {"bar": "met", "least_change_taken_as_resolved": "12%"}, "Young's modulus": {"bar": "missed, with an error in a change of 21% (23% among films), against a bar of 11% and 64% for predicting no change", "least_change_taken_as_resolved": "26%"}, "refractive index": {"bar": "missed, with an error in a change of 4.1% among films, against a bar of 3.5% and 19% for predicting no change", "least_change_taken_as_resolved": "7%"}, "dielectric constant κ": {"bar": "missed, with an error in a change of 37% (45% among films), against a bar of 15% and 90% for predicting no change", "least_change_taken_as_resolved": "57%"}, "Tauc gap": {"bar": "missed, with an error in a change of 23%, against a bar of 9% and 39% for predicting no change", "least_change_taken_as_resolved": "26%"}, "mean bond length": {"bar": "missed, with an error in a change of 2.7% among films, against a bar of 2% and 22% for predicting no change", "least_change_taken_as_resolved": "4%"}, "mean coordination number": {"bar": "missed, with an error in a change of 13% (15% among films), against a bar of 10% and 69% for predicting no change", "least_change_taken_as_resolved": "17%"}}}, "known_limit": "In the comparison with measurements, five of nine films with much La or Zr had a calculated κ of 1.6 to 1.8 times the measured one, though two of LaLuO₃ had a third too little. So a rise in κ that comes from adding either may not be real.", "atoms_in_the_cell": {"Hf": 15, "O": 66, "Ti": 8, "Zr": 10}, "density_g_per_cm3": 6.986, "youngs_modulus_gpa": 130.801, "mean_coordination": 6.182, "mean_bond_length_angstrom": 2.073, "formation_energy_ev_per_atom": -3.59, "static_dielectric_constant": 23.645, "refractive_index": 2.206, "tauc_gap_ev": 4.117, "bulk_modulus_gpa": 90.386, "shear_modulus_gpa": 51.954, "electronic_dielectric_constant": 4.679, "hse06_gap_between_levels_at_gamma_ev": 3.835, "failures": [], "structure_from_the_learned_potential": {"cubic_cell_side_angstrom": 10.659, "positions_angstrom": {"Hf": [[7.752, 0.303, 2.33], [6.059, 9.86, 4.839], [8.778, 3.16, 7.687], [8.046, 3.705, 4.028], [1.177, 7.165, 1.62], [2.538, 4.428, 2.813], [0.583, 3.082, 5.024], [0.395, 6.49, 4.912], [7.114, 7.888, 0.372], [5.466, 5.363, 1.539], [10.199, 6.661, 8.876], [9.993, 9.465, 0.121], [8.099, 6.006, 6.406], [8.253, 4.181, 0.577], [4.11, 9.73, 2.055]], "O": [[4.463, 0.526, 5.432], [10.592, 2.555, 8.475], [8.588, 2.253, 2.727], [1.548, 2.01, 6.358], [2.946, 0.961, 8.732], [9.47, 5.078, 7.625], [9.726, 5.121, 10.153], [1.822, 6.163, 3.413], [4.165, 6.031, 0.173], [3.861, 3.805, 1.266], [7.034, 5.743, 0.096], [10.232, 10.403, 6.683], [6.116, 6.631, 6.754], [10.03, 2.98, 0.598], [2.673, 10.293, 3.555], [4.972, 2.076, 7.203], [7.969, 9.89, 9.917], [1.293, 0.976, 1.543], [8.393, 4.999, 2.444], [7.074, 5.531, 4.542], [6.673, 1.148, 0.778], [4.88, 9.067, 6.521], [2.494, 10.045, 6.911], [5.779, 10.596, 2.949], [9.166, 7.216, 5.177], [1.686, 5.231, 0.969], [7.34, 9.895, 6.528], [3.885, 1.034, 1.206], [2.018, 2.906, 10.298], [0.737, 6.923, 7.043], [6.397, 3.589, 1.489], [5.203, 2.546, 9.726], [2.956, 9.768, 0.034], [5.51, 10.39, 8.605], [10.207, 6.912, 2.876], [2.867, 2.95, 4.118], [7.756, 3.027, 9.479], [4.431, 4.452, 6.222], [8.087, 1.235, 7.706], [5.393, 9.008, 0.739], [1.445, 4.796, 5.697], [0.656, 3.448, 2.986], [6.422, 6.988, 2.189], [9.221, 2.372, 5.714], [0.594, 0.022, 9.692], [8.154, 8.898, 1.975], [5.832, 7.713, 9.41], [9.674, 4.694, 4.916], [1.356, 5.146, 9.037], [0.444, 9.132, 1.83], [1.017, 8.648, 4.579], [8.395, 7.435, 7.828], [6.263, 2.803, 4.35], [3.291, 6.971, 5.655], [7.962, 0.089, 4.341], [4.454, 5.329, 3.348], [0.77, 7.698, 10.291], [3.043, 7.924, 1.61], [3.763, 4.715, 8.668], [4.488, 8.554, 3.935], [9.021, 7.692, 10.337], [9.46, 0.43, 1.252], [0.097, 0.995, 3.887], [6.805, 8.025, 4.584], [3.178, 7.397, 8.433], [7.164, 4.119, 6.908]], "Ti": [[8.731, 0.424, 6.077], [2.301, 0.741, 10.58], [0.371, 3.677, 9.833], [2.916, 4.592, 10.343], [4.198, 0.259, 7.405], [5.152, 2.298, 0.811], [0.912, 10.12, 3.33], [10.493, 1.927, 2.088]], "Zr": [[5.411, 3.847, 7.942], [2.549, 5.856, 7.283], [7.0, 0.882, 9.418], [8.243, 7.047, 3.3], [1.076, 0.672, 7.702], [5.22, 6.643, 4.792], [4.518, 2.641, 5.175], [3.863, 7.967, 10.163], [2.952, 8.958, 5.276], [6.517, 8.421, 7.703]]}}, "structure_relaxed_by_dft": {"cubic_cell_side_angstrom": 10.612, "positions_angstrom": {"Hf": [[7.721, 0.311, 2.341], [6.027, 9.831, 4.829], [8.758, 3.151, 7.607], [7.971, 3.681, 4.07], [1.161, 7.129, 1.603], [2.528, 4.415, 2.787], [0.605, 3.037, 4.975], [0.42, 6.466, 4.897], [7.081, 7.892, 0.373], [5.442, 5.362, 1.547], [10.168, 6.661, 8.814], [9.955, 9.437, 0.113], [8.06, 5.988, 6.363], [8.21, 4.197, 0.565], [4.08, 9.681, 2.059]], "O": [[4.387, 0.5, 5.424], [10.587, 2.596, 8.406], [8.545, 2.24, 2.751], [1.607, 2.007, 6.32], [2.929, 0.993, 8.69], [9.382, 5.076, 7.641], [9.718, 5.135, 10.146], [1.822, 6.151, 3.378], [4.139, 6.025, 0.18], [3.857, 3.796, 1.256], [7.004, 5.766, 0.124], [10.224, 10.311, 6.626], [6.078, 6.531, 6.774], [9.907, 2.925, 0.53], [2.648, 10.256, 3.538], [5.07, 2.029, 7.188], [7.895, 9.84, 9.908], [1.273, 0.981, 1.543], [8.337, 4.957, 2.444], [7.037, 5.517, 4.504], [6.69, 1.167, 0.75], [4.837, 8.996, 6.491], [2.47, 9.983, 6.921], [5.757, 10.56, 2.937], [9.145, 7.178, 5.145], [1.67, 5.203, 0.953], [7.21, 9.982, 6.567], [3.859, 1.033, 1.236], [2.004, 2.889, 10.281], [0.738, 6.854, 6.994], [6.374, 3.588, 1.461], [5.149, 2.475, 9.698], [2.932, 9.746, 0.03], [5.428, 10.289, 8.625], [10.151, 6.861, 2.839], [2.815, 2.908, 4.076], [7.546, 3.185, 9.286], [4.412, 4.417, 6.213], [8.237, 1.19, 7.806], [5.359, 8.984, 0.726], [1.474, 4.758, 5.631], [0.626, 3.463, 2.933], [6.37, 6.996, 2.215], [9.186, 2.303, 5.687], [0.577, 0.065, 9.65], [8.127, 8.863, 1.978], [5.811, 7.67, 9.362], [9.626, 4.648, 4.941], [1.386, 5.115, 8.97], [0.439, 9.087, 1.817], [1.005, 8.612, 4.55], [8.379, 7.46, 7.756], [6.18, 2.732, 4.288], [3.251, 6.935, 5.61], [7.965, 0.034, 4.34], [4.425, 5.298, 3.345], [0.797, 7.686, 10.216], [3.022, 7.898, 1.594], [3.819, 4.637, 8.644], [4.481, 8.525, 3.916], [8.991, 7.677, 10.262], [9.428, 0.422, 1.275], [0.12, 1.033, 3.876], [6.782, 7.984, 4.689], [3.19, 7.314, 8.37], [7.176, 4.024, 6.681]], "Ti": [[8.711, 0.393, 6.078], [2.291, 0.777, 10.562], [0.382, 3.687, 9.791], [2.927, 4.582, 10.287], [4.163, 0.249, 7.396], [5.144, 2.276, 0.83], [0.89, 10.087, 3.312], [10.416, 1.953, 2.063]], "Zr": [[5.507, 3.799, 7.951], [2.598, 5.756, 7.231], [6.92, 0.869, 9.339], [8.202, 7.035, 3.29], [1.061, 0.694, 7.677], [5.177, 6.597, 4.801], [4.457, 2.625, 5.17], [3.835, 7.957, 10.093], [2.942, 8.937, 5.261], [6.487, 8.37, 7.665]]}}, "run_times": ["melt and quench on the learned potential PET-MAD-S 1.6 (with VASP's single points, to correct its pressure), 6 runs (99 to 102 atoms): 7,498 to 9,341 s each on 4 vCPUs (AMD EPYC).", "r²SCAN+rVV10 relaxation in VASP, 6 runs (99 to 102 atoms): 521 to 7,362 s each on 16 vCPUs (AMD EPYC, Intel Xeon).", "r²SCAN response to a field in VASP, 4 runs (99 to 102 atoms): 1,019 to 2,091 s each on 16 vCPUs (AMD EPYC, Intel Xeon).", "r²SCAN+rVV10 force constants in VASP, 4 runs (99 to 102 atoms): 633 to 1,282 s each on 16 vCPUs (AMD EPYC, Intel Xeon).", "r²SCAN+rVV10 elastic constants in VASP, 6 runs (99 to 102 atoms): 1,131 to 3,731 s each on 16 vCPUs (AMD EPYC, Intel Xeon).", "HSE06 levels in VASP, 4 runs (99 to 102 atoms): 181 to 381 s each on 16 vCPUs (AMD EPYC, Intel Xeon).", "r²SCAN optical spectrum in VASP, 4 runs (99 to 102 atoms): 886 to 1,163 s each on 16 vCPUs (AMD EPYC, Intel Xeon)."]}